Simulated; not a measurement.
{"material": "perovskite BaZrO₃ with 1 Mg for Zr and 2 Ta for Zr in 8 formula units, in the lowest arrangement found, stress-free", "wanted": "its permittivity, soft modes and gap, as a capacitor's dielectric", "series": ["perovskite BaMO₃ with 1 Mg for M and 2 Ta for M in 8 formula units, in the lowest arrangement found, stress-free: M changes", "perovskite BaZrO₃ with 1 Mg for Zr in 8 formula units, made neutral, in the lowest arrangement found, stress-free: what makes it neutral changes", "perovskite BaZrO₃ with 1 Mg for Zr and 2 M for Zr in 8 formula units, in the lowest arrangement found, stress-free: M changes", "perovskite BaZrO₃ with 1 M for Zr and 2 Ta for Zr in 8 formula units, in the lowest arrangement found, stress-free: M changes", "perovskite AZrO₃ with 1 Mg for Zr and 2 Ta for Zr in 8 formula units, in the lowest arrangement found, stress-free: A changes"], "method": "Plane-wave PAW DFT in VASP 6.6.1 (a patched build, r10 and r13), at 0 K and without spin, in a neutral periodic cell, Ba₈Zr₅MgTa₂O₂₄. It has a cutoff of 600 eV, mostly the GW potentials, a correction for Pulay stress, and 8 k-points, moved a quarter of a step off Γ. The learned potential PET-MAD relaxed all 6 distinct arrangements of the added and missing atoms. It then searched for distortions from 190 shaken starts, and PBEsol relaxed its lowest 2 minima and went on from the lowest. The arrangements had two searches, of which the second and longer favoured symmetric ones, and replaced the first only if PBEsol put it 3 meV per formula unit lower. As the cell repeats, its added Mg and Ta atoms form endless sheets of sites under 4 Å apart. Each functional relaxed the atoms and the lattice itself, and went on downhill wherever a vibration at Γ was unstable, alone or with a strain, whose stiffness was taken from the learned potential. So only distortions with this cell's period were tried. Force constants are by central differences: along all 117 directions in PBEsol, and along the soft and polar ones (20 in r²SCAN+rVV10 and 19 in the LDA) in the others, with PBEsol's between the rest. Optical permittivities and Born charges are by perturbation theory, which VASP doesn't have for meta-GGAs. So each permittivity that is labelled r²SCAN+rVV10 has that functional's structure and forces, but PBEsol's optical part and Born charges on that structure. For fields of 1 MV/cm, the atoms are relaxed at fixed strain under the field's forces on their zero-field Born charges, with the symmetry that the field leaves. Gaps are on a finer mesh through Γ. A hybrid's is for the r²SCAN+rVV10 structure, as PBEsol's gap there plus the hybrid's change from it on a coarse mesh. The dielectric-dependent hybrid is PBE0 with its share of exact exchange set to 1 over PBEsol's mean optical permittivity there. In PBEsol the force constants and the relaxations in a field have a real-space grid twice as fine as the structure's, since the force on Zr is sensitive to it.", "definitions": "Permittivities are relative and at fixed strain, for one domain with classical ions at 0 K, and have no part from moving walls, hopping defects or carriers. a, b and c are the conventional axes of the ideal perovskite structure, as this cell deforms them. Where it shears them, values along a, b and c are along the three perpendicular directions that lie nearest to them. A mean is a third of the trace. A numerical range is for every force constant being 0.1 eV/Å² stiffer or softer, and a permittivity is given as over a value where a direction that carries a dipole is too flat to resolve. The permittivity between two fields is the change in electric displacement over the change in field, each applied to the relaxed cell. An axis's soft mode is the lowest transverse vibration that gives at least a tenth of the ions' permittivity along it, or else the one that gives most. Where several give about a tenth, a slight change in the forces can change which that is. A negative frequency is an imaginary one. A polar distortion is one that allows a polarisation which the ions on their ideal sites wouldn't, and may be only a dopant's off-centring. Shifts are from the nearest ideal sites, less the anions' mean shift. Their polarisation has no part from the electrons, and includes that of the atoms that move around a dopant or vacancy, which isn't ferroelectricity. Space groups hold within 0.012 Å, and coordinations are Hoppe's effective ones. A cell's framework is the bonds of the cations on Zr's sites, up to 1.3 times each one's mean length. The cell counts as its phase while it keeps most of the ideal framework's bonds, gains few others, and keeps roughly its shape, so it may be tilted, distorted, or rebuilt around a dopant.", "known_errors": ["Against measurements, where the first method is judged by marks that were set beforehand. In these checks alone, a cell with any polar distortion counts as having a 1/ε of 0, since none of the measured crystals is ferroelectric.", "1/ε of zirconates, hafnates, scandates and like perovskites at room temperature, in r²SCAN+rVV10, PBEsol and the LDA: 22 values are off by a mean 10%, 13% and 11%, or with signs −2.5%, −8% and −2.3% (mark 20%). That passes.", "1/ε between undoped oxides or their axes, in r²SCAN+rVV10, PBEsol and the LDA: 20 changes are off by 23%, 24% and 26% of their mean size (mark 50%); the sign is right in 20, 20 and 20 of 20 (mark 80%). That passes. Scored again afterwards, with each polar cell's own permittivity: 20 changes are off by 24%, 26% and 26% of their mean size; the sign is right in 20, 19 and 20 of 20.", "1/ε with doping or alloying, in rutile, perovskites and MgO, where Al in rutile has only a sign, in r²SCAN+rVV10, PBEsol and the LDA: 7 changes are off by 132%, 122% and 136% of their mean size (mark 50%); the sign is right in 8, 5 and 7 of 10 (mark 80%). That misses. Scored again afterwards, with each polar cell's own permittivity: 7 changes are off by 62%, 72% and 63% of their mean size; the sign is right in 8, 6 and 7 of 10.", "The permittivity in a field has no check against measurements for such oxides.", "Undoped oxides' soft modes at room temperature, in r²SCAN+rVV10, PBEsol and the LDA: 11 values are off by a mean 17%, 27% and 15%, or with signs −14%, −27% and −9% (mark 15%). That misses.", "Undoped oxides' lattice constants at room temperature, in r²SCAN+rVV10, PBEsol and the LDA: 12 values are off by a mean 0.2%, 0.3% and 1.2%, or with signs −0.2%, −0.3% and −1.2% (mark 0.5%). That passes.", "Undoped oxides' optical permittivity, which for the first method is PBEsol's on its structure, in r²SCAN+rVV10, PBEsol and the LDA: 7 values are off by a mean 15%, 16% and 15%, or with signs 15%, 16% and 15% (mark 10%). That misses.", "Undoped oxides' gaps, mostly optical ones, in HSE06, the dielectric-dependent hybrid, r²SCAN+rVV10, PBEsol and the LDA: 18 values are off by a mean 8%, 6%, 29%, 42% and 40%, or with signs −2.6%, 3.0%, −29%, −42% and −40% (mark 10%); 11 changes are off by 38%, 20%, 38%, 48% and 43% of their mean size (mark 50%); the sign is right in 10, 11, 10, 9 and 10 of 11 (mark 80%). That passes.", "A ferroelectric cell's permittivity is that of one frozen domain. So a dopant or strain that makes it more polar can lower it here, and yet raise it at room temperature, by bringing the Curie point nearer. No such permittivity has a check against measurements.", "A finer k-mesh moved a soft mode's force constant by up to 0.1 eV/Å² in rutile, anatase and SrTiO₃, which is about 3% of a permittivity of 100, and 30% of one of 1,000. Equivalent axes can differ by as much. Four cases were repeated whole on finer meshes, which moved their gaps by under 1%.", "In the first 63 repeats in Quantum ESPRESSO, with other potentials, PBEsol's 1/ε differed by a median 3%. Soft crystals differed more: KTaO₃'s permittivity was about 330 here and 2,500 there, and BaO's 109 and 75.", "A doped cell is one arrangement, and not an average over them. So the arrangement, and the cell's shape, can decide the sign of a change, and of a trend with the share.", "The learned potential slightly favours polar forms. Of the first 135 cells that were searched again from another seed, two ended lower, by 1 and 4 meV per formula unit. "], "doubts": ["Some of these results are doubtful; see the notes after them."], "static_permittivity_along_a_b_c": {"r²SCAN+rVV10": [48.3, 48.9, 48.9], "PBEsol": [54.3, 57.3, 57.3], "LDA": [45.4, 50.3, 50.3]}, "mean_static_permittivity": {"r²SCAN+rVV10": 48.7, "PBEsol": 56.3, "LDA": 48.6}, "optical_permittivity_along_a_b_c": {"PBEsol on the r²SCAN+rVV10 structure": [4.88, 4.89, 4.89], "PBEsol": [4.9, 4.89, 4.89], "LDA": [4.91, 4.89, 4.89]}, "along c (the most polarisable axis in PBEsol)": {"static_permittivity's_numerical_range": {"r²SCAN+rVV10": [47.2, 50.9], "PBEsol": [54.6, 60.4], "LDA": [48.1, 52.7]}, "permittivity_between_fields_of_±1_MV_per_cm": {"r²SCAN+rVV10": 48.2, "PBEsol": 55.9, "LDA": 48.7}, "polarisation_gained_in_each_field_uC_per_cm2": {"r²SCAN+rVV10": [4.18, 4.18], "PBEsol": [4.86, 4.86], "LDA": [4.22, 4.22]}, "energy_stored_in_each_field_J_per_cm3": {"r²SCAN+rVV10": [2.06, 2.06], "PBEsol": [2.41, 2.41], "LDA": [2.1, 2.1]}}, "soft_mode_along_a_b_c_per_cm": {"r²SCAN+rVV10": [113, 108, 108], "PBEsol": [109, 76, 76], "LDA": [119, 79, 79]}, "its_share_of_the_ions'_permittivity": {"r²SCAN+rVV10": [0.28, 0.17, 0.17], "PBEsol": [0.35, 0.14, 0.14], "LDA": [0.3, 0.14, 0.14]}, "the_cell's_lowest_and_highest_optical_vibration_per_cm": {"PBEsol": [43, 810]}, "gap_eV": {"r²SCAN+rVV10": 3.41, "PBEsol": 2.93, "LDA": 2.94, "HSE06": 4.41, "dielectric-dependent hybrid": 4.76}, "dielectric-dependent_hybrid's_share_of_exact_exchange": 0.205, "space_group": {"r²SCAN+rVV10": "P4/mmm", "PBEsol": "P4/m", "LDA": "P4/m"}, "a_b_c_A": {"r²SCAN+rVV10": [4.142, 4.161, 4.161], "PBEsol": [4.14, 4.142, 4.142], "LDA": [4.112, 4.106, 4.106]}, "angles_deg": {"r²SCAN+rVV10": [90.0, 90.0, 90.0], "PBEsol": [90.0, 90.0, 90.0], "LDA": [90.0, 90.0, 90.0]}, "volume_per_formula_unit_A3": {"r²SCAN+rVV10": 71.71, "PBEsol": 71.03, "LDA": 69.33}, "mean_polar_shift_of_Zr_along_a_b_c_A": {"r²SCAN+rVV10": [0.0, 0.0, 0.0], "PBEsol": [0.0, 0.0, 0.0], "LDA": [0.0, 0.0, 0.0]}, "mean_angle_at_the_anions_that_join_octahedra_deg": {"r²SCAN+rVV10": 180.0, "PBEsol": 175.3, "LDA": 174.3}, "what_explains_them_in_r²SCAN+rVV10": {"by_element": {"Ba": {"mean_bond_A": 2.933, "shortest_bond_A": 2.852, "coordination": 11.9, "largest_shift_A": 0.1, "mean_PBEsol_born_charge_along_a_b_c_e": [2.76, 2.78, 2.78]}, "Mg": {"mean_bond_A": 2.139, "shortest_bond_A": 2.066, "coordination": 5.8, "largest_shift_A": 0.0, "mean_PBEsol_born_charge_along_a_b_c_e": [2.5, 2.64, 2.64]}, "Ta": {"mean_bond_A": 1.999, "shortest_bond_A": 1.969, "coordination": 6.0, "largest_shift_A": 0.0, "mean_PBEsol_born_charge_along_a_b_c_e": [7.18, 6.57, 6.57]}, "Zr": {"mean_bond_A": 2.091, "shortest_bond_A": 2.047, "coordination": 6.0, "largest_shift_A": 0.0, "mean_PBEsol_born_charge_along_a_b_c_e": [6.04, 6.21, 6.21]}, "O": {"largest_shift_A": 0.11, "mean_PBEsol_born_charge_along_a_b_c_e": [-2.88, -2.88, -2.88]}}, "framework's_bonds": {"ideal": 48, "lost": 0, "new": 0}, "valence_edge": {"over_the_mean_potential_at_the_oxygen_cores_eV": 121.87, "elements'_shares": {"O": 0.98}}, "conduction_edge": {"over_the_mean_potential_at_the_oxygen_cores_eV": 125.27, "elements'_shares": {"Zr": 0.52, "Ta": 0.39, "O": 0.06}}}, "changes": {"from": "perovskite BaZrO₃, stress-free", "1000 over the mean static permittivity": {"r²SCAN+rVV10": -0.1, "PBEsol": -0.2, "LDA": 0.1, "methods_agree_on_the_sign": "too close to tell"}, "the permittivity between fields of ±1 MV/cm along the most polarisable axis": {"r²SCAN+rVV10": -0.2, "PBEsol": -0.3, "LDA": -1.1, "methods_agree_on_the_sign": "too close to tell"}, "the gap, in eV": {"r²SCAN+rVV10": -0.33, "PBEsol": -0.32, "LDA": -0.34, "HSE06": -0.34, "dielectric-dependent hybrid": -0.31, "methods_agree_on_the_sign": "yes"}}, "r²SCAN+rVV10_structure": {"cell_A": [[8.285, 0.0, 0.0], [0.0, 8.321, 0.0], [0.0, 0.0, 8.321]], "fractional_positions": {"Ba": "0.0044 0.0076 0.0076; 0.0044 0.0076 0.4924; 0.0044 0.4924 0.0076; 0.0044 0.4924 0.4924; 0.4956 0.0076 0.0076; 0.4956 0.0076 0.4924; 0.4956 0.4924 0.0076; 0.4956 0.4924 0.4924", "Mg": "0.2500 0.2500 0.2500", "Ta": "0.2500 0.2500 0.7500; 0.2500 0.7500 0.2500", "Zr": "0.2500 0.7500 0.7500; 0.7500 0.2500 0.2500; 0.7500 0.2500 0.7500; 0.7500 0.7500 0.2500; 0.7500 0.7500 0.7500", "O": "0.2500 0.2500 0.9866; 0.0007 0.2500 0.2500; 0.2500 0.9866 0.2500; 0.2500 0.2500 0.5134; 0.0078 0.2500 0.7500; 0.2500 0.0065 0.7500; 0.2500 0.7500 0.0065; 0.0078 0.7500 0.2500; 0.2500 0.5134 0.2500; 0.2500 0.7500 0.4935; 0.0029 0.7500 0.7500; 0.2500 0.4935 0.7500; 0.7500 0.2500 0.9982; 0.4993 0.2500 0.2500; 0.7500 0.9982 0.2500; 0.7500 0.2500 0.5018; 0.4922 0.2500 0.7500; 0.7500 0.0012 0.7500; 0.7500 0.7500 0.0012; 0.4922 0.7500 0.2500; 0.7500 0.5018 0.2500; 0.7500 0.7500 0.4988; 0.4971 0.7500 0.7500; 0.7500 0.4988 0.7500"}}, "notes_on_the_results": {"doubts": ["In r²SCAN+rVV10 a vibration is so flat that the space group, and the directions of any tilts or polarisation, aren't settled."]}, "run_times": ["a search with the learned potential PET-MAD (40 atoms): 225 s on 16 vCPUs (AMD EPYC).", "a search with the learned potential PET-MAD (40 atoms): 186 s on 32 vCPUs (Intel Xeon).", "PBEsol relaxation in VASP, 3 runs (40 atoms): 328 to 611 s each on 32 vCPUs (AMD EPYC, Intel Xeon).", "PBEsol forces on displaced atoms in VASP, 6 runs (40 atoms): 1,317 to 4,077 s each on 32 vCPUs (AMD EPYC, Intel Xeon).", "r²SCAN+rVV10 relaxation in VASP, 4 runs (40 atoms): 1,538 to 2,414 s each on 32 vCPUs (AMD EPYC, Intel Xeon).", "PBEsol permittivity and Born charges by perturbation theory in VASP, 2 runs (40 atoms): 1,416 to 2,967 s each on 32 vCPUs (AMD EPYC).", "r²SCAN+rVV10 forces on displaced atoms in VASP, 3 runs (40 atoms): 1,081 to 2,373 s each on 32 vCPUs (AMD EPYC, Intel Xeon).", "LDA relaxation in VASP (40 atoms): 679 s on 32 vCPUs (AMD EPYC).", "LDA forces on displaced atoms in VASP, 2 runs (40 atoms): 231 to 1,272 s each on 32 vCPUs (AMD EPYC, Intel Xeon).", "r²SCAN+rVV10 relaxation under constant forces in VASP (40 atoms): 1,114 s on 32 vCPUs (AMD EPYC).", "r²SCAN+rVV10 levels on a fine mesh in VASP (40 atoms): 1,325 s on 32 vCPUs (AMD EPYC).", "PBEsol relaxation under constant forces in VASP (40 atoms): 452 s on 32 vCPUs (Intel Xeon).", "PBEsol levels on a fine mesh in VASP, 2 runs (40 atoms): 895 to 1,161 s each on 32 vCPUs (AMD EPYC).", "LDA permittivity and Born charges by perturbation theory in VASP (40 atoms): 1,035 s on 32 vCPUs (AMD EPYC).", "LDA relaxation under constant forces in VASP (40 atoms): 249 s on 32 vCPUs (Intel Xeon).", "LDA levels on a fine mesh in VASP (40 atoms): 431 s on 32 vCPUs (Intel Xeon).", "HSE06 single point in VASP (40 atoms): 1,273 s on 32 vCPUs (AMD EPYC).", "dielectric-dependent hybrid single point in VASP (40 atoms): 1,203 s on 32 vCPUs (AMD EPYC)."]}